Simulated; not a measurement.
{"formula": "La6PtIn3", "space_group": "Pnnm", "property": "plasma frequency and Fermi velocity", "method": {"name": "r²SCAN", "program": "The DFT code and BoltzTraP2 26.3.1", "known_error": "In our tests on 28 metals, its plasma frequencies missed the measured ones by 13% in the median and were mostly too high, most of all in the magnets Fe and FeSn, at 1.7 and 2.6 times the measured."}, "notes": ["BoltzTraP2 interpolated the bands from 1050 irreducible k-points. The sums over the Fermi surface are at 300 K, without spin–orbit coupling. The plasma frequency is Drude's, unscreened. All electrons are taken to have one mean free path λ, which isn't calculated. Correlations that make electrons heavier are left out."], "structure": {"cell": {"a": 9.63, "b": 11.785, "c": 5.614}, "sites": [["La", "4g", 0.0035, 0.2352, 0], ["La", "4g", 0.3214, 0.945, 0], ["La", "4g", 0.3429, 0.562, 0], ["Pt", "2a", 0, 0, 0], ["In", "2c", 0, 0.5, 0], ["In", "4g", 0.3375, 0.2478, 0]], "relaxed_in": "r²SCAN", "starting_structure": "a calculated one from the Alexandria database"}, "values": {"plasma_frequency_eV": 1.79, "rms_fermi_velocity_1e5_m_per_s": 2.06, "resistivity_times_mean_free_path_1e-16_ohm_m2": 34.2, "lowest_plasma_frequency_eV": 1.64, "highest_plasma_frequency_eV": 1.91, "resistivity_times_mean_free_path_along_best_axis_1e-16_ohm_m2": 31.0, "resistivity_times_mean_free_path_along_worst_axis_1e-16_ohm_m2": 40.5}, "ground_state": {"method": "r²SCAN", "program": "dft", "energy_above_hull_meV_per_atom": 74, "magnetic_order": "none"}, "notes_on_the_results": {"notes": ["The plasma frequency is 1.91 eV along a, 1.81 along b and 1.64 along c, with a root mean square of 1.79. On their own k-mesh, these sums have 0.92 states per eV and atom at the Fermi level.", "The resistivity times λ is 31.0 × 10⁻¹⁶ Ω m² along a, 32.4 along b and 40.5 along c, with a harmonic mean of 34.2."]}, "run_times": {"this_property": ["r²SCAN single point with band energies, 9 runs (20 atoms, 72 k-points): from 36 s (bands at 30 k-points) to 4.6 min (bands at 320 k-points) on 16 vCPUs, summing to 22 min.", "BoltzTraP2, band interpolation and Boltzmann transport, 5 runs (20 atoms, 13 bands): from 2 s (30 irreducible k-points) to 8 s (1,050 irreducible k-points) on 4 vCPUs (Intel Xeon), summing to 21 s.", "Together these used 5.9 vCPU-hours."]}}